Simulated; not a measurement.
{"material": "amorphous SiO₂/largely crystalline HfO₂ with an oxide layer of 75% W and 25% Mo", "family": "dipole layers between amorphous silica and largely crystalline hafnia", "design": {"dopant": "W", "codopant": "Mo", "share": 25}, "added_cations_1e14_per_cm2": {"Mo": 1.81, "W": 5.44}, "method": "Learned potentials made this structure. NEP89 quenched the two films, and PET-MAD relaxed them, and then, with every mass set to 25 u, melted the middle of the stack at 5000 K, held it at 3200 K for 4.5 ps, cooled it to 1400 K in 9 ps and then to 100 K, and relaxed it. r²SCAN at 500 eV (PAW, Γ point, dipole correction) then relaxed it for up to 12 steps, towards 0.12 eV/Å. Atoms tagged 0 stayed where the potentials put them, and those tagged 2 moved as one body. The undoped stacks' and crystalline oxides' values were calculated beforehand in the DFT code, with the same PAW files. A threshold shift is the vacuum step of a blank, which is the same stack with a layer of HfO₂, less this stack's.", "check_against_measurements": "This method missed its check: for six elements, differences between mean shifts were 0.32 V off, where 0.25 was allowed and predicting no change gives 0.44. That supports a large change's direction, and not its size. The other quantities are unchecked. No measured shift was compared for Mo. No measured shift was compared for W.", "limits": "There is no silicon channel, gate metal or fixed charge, and the layer was put at the interface by hand. The potentials have no explicit long-range electrostatics. PET-MAD's energies favour large dipoles more than r²SCAN's do, so it probably exaggerates differences between layers. The slab's free faces can set its gap. The melt's height is fixed by an assumed volume for each oxide, which the added thickness mostly repeats.", "note": "This is one small glass. Its step scatters from glass to glass by 0.6 to 1.2 V, depending on the layer, so only the mean of many is a prediction. A state's shares are as the DFT code divides it among the atoms, and another division would give other shares.", "zero_of_the_shifts": "The blank only adds HfO₂ to HfO₂, which should shift nothing, yet its vacuum step lies 0.26 ± 0.05 V from that of the stack with no layer, for an unknown cause. So the zero of these shifts is unsure by about that much, and those from the blank were mostly more negative than the measured ones. This layer's mean shift is negative from the blank and positive from the stack with no layer, so the calculation doesn't show which way it moves a threshold.", "threshold_shift_of_all_cells_V": {"mean": -0.197, "standard_error": 0.074, "cells": 125, "mean_from_the_stack_with_no_layer": 0.069}, "r2SCAN": {"vacuum_step_hafnia_less_silica_eV": -1.589, "slab_gap_eV": 2.547, "highest_filled_state_shares": {"Si": 0.0, "O": 0.95, "Hf": 0.05, "W": 0.0, "Mo": 0.0}, "lowest_empty_state_shares": {"Si": 0.01, "O": 0.39, "Hf": 0.02, "W": 0.28, "Mo": 0.3}, "threshold_shift_V": 0.428, "largest_force_left_eV_per_angstrom": 0.045, "dopants": {"Mo": {"effective_coordination_number": 3.99, "oxygen_bond_angstrom": 1.801, "share_of_its_oxygens_on_Si": 0.22, "share_of_its_oxygens_on_Hf": 0.44}, "W": {"effective_coordination_number": 4.53, "oxygen_bond_angstrom": 1.833, "share_of_its_oxygens_on_Si": 0.04, "share_of_its_oxygens_on_Hf": 0.65}}, "Si_O_Si_bridges": 46, "oxygens_on_one_Si": 4, "O_O_bonds": 0}, "structure_from_the_learned_potentials": {"cell_angstrom": [10.5, 10.5, 31.0], "elements": "Si Si O O Si O Si O Si Si O O O O O O Si O O Si O O Si O O O O O Si O O O O Si O O Si Si O O Si O Si Si O O Si Si O O O O O O Si O O O O O O O Si O O Si O Si Si O O Si O O O O O O Hf O Hf O O O Hf O O O O O O O Hf O O Hf O O O Hf O Hf Hf Hf Hf O Hf O Hf Hf O Hf O O O O O Hf O O Hf Hf O O Hf Hf O O O O O O O O O Hf Hf O O O Hf O Hf Hf O O O W O O O Mo O W W O Mo O O O O W O O W O O O W O O O O O O O", "tags": "01010000111000011101111001001111111001100001110001010110001110011110111022211112211121111122122211112122122121122121211221212111121112221121111211111111111111111111111111111111", "positions_angstrom": [[4.026, 0.804, 6.147], [7.78, 3.479, 12.033], [7.85, 9.579, 5.301], [8.207, 6.192, 9.825], [6.425, 9.243, 6.059], [7.815, 1.216, 8.515], [9.622, 6.257, 5.976], [5.628, 2.714, 8.794], [5.099, 7.816, 11.021], [2.676, 2.587, 10.708], [8.961, 3.109, 15.219], [0.784, 2.546, 5.456], [5.471, 4.987, 5.508], [0.204, 5.222, 5.276], [9.85, 6.064, 7.595], [6.146, 7.707, 9.766], [6.781, 1.926, 9.577], [1.748, 9.799, 9.353], [6.724, 6.075, 7.568], [6.724, 6.313, 9.179], [10.287, 4.24, 9.565], [3.674, 3.776, 10.245], [0.023, 4.192, 11.175], [9.876, 7.841, 5.629], [8.093, 5.905, 5.467], [4.545, 9.35, 11.206], [2.8, 4.302, 5.396], [1.184, 4.244, 7.469], [9.314, 6.924, 10.741], [5.975, 0.88, 10.514], [1.622, 6.097, 9.317], [2.132, 1.91, 9.353], [7.203, 2.384, 13.047], [4.771, 4.046, 9.081], [5.776, 5.124, 9.708], [3.598, 0.368, 7.681], [8.024, 10.09, 8.425], [2.338, 6.68, 10.666], [5.708, 7.195, 12.377], [4.524, 2.376, 5.991], [1.084, 0.961, 5.76], [5.212, 10.276, 5.675], [9.383, 9.387, 5.871], [8.787, 9.544, 11.421], [10.21, 7.903, 9.749], [3.522, 1.411, 11.5], [1.238, 4.073, 5.857], [2.177, 0.593, 8.469], [4.113, 4.438, 7.648], [5.488, 0.448, 13.059], [6.049, 7.687, 5.66], [3.873, 6.952, 10.378], [2.629, 0.649, 5.279], [8.127, 9.632, 9.948], [7.036, 0.819, 13.415], [6.734, 9.429, 7.661], [9.28, 9.691, 7.476], [1.032, 0.646, 7.347], [7.548, 2.996, 10.507], [1.385, 3.286, 11.439], [2.282, 5.678, 11.954], [10.432, 10.447, 5.178], [4.257, 4.004, 6.091], [8.516, 8.308, 19.506], [10.247, 5.81, 11.492], [0.774, 9.009, 10.357], [10.354, 10.005, 11.257], [0.467, 5.274, 8.489], [4.835, 0.402, 11.565], [8.724, 7.966, 11.846], [1.721, 8.059, 11.243], [6.55, 6.152, 5.974], [5.474, 9.825, 25.01], [7.94, 8.406, 23.667], [2.925, 9.949, 25.123], [5.967, 2.181, 16.564], [2.408, 9.942, 17.197], [0.174, 1.268, 23.079], [2.486, 2.955, 19.556], [10.448, 9.977, 25.166], [9.776, 1.402, 24.813], [0.056, 5.019, 16.501], [0.157, 8.251, 23.108], [2.266, 7.43, 14.125], [9.543, 4.74, 24.68], [8.886, 1.827, 20.413], [6.852, 6.323, 21.434], [0.233, 4.754, 23.019], [5.372, 4.992, 23.053], [6.649, 3.029, 21.374], [3.036, 6.606, 25.051], [7.964, 4.554, 23.496], [5.215, 1.465, 21.115], [0.54, 3.065, 24.96], [8.409, 6.432, 25.141], [6.696, 10.01, 23.44], [5.27, 10.038, 16.818], [1.27, 2.925, 21.339], [9.426, 6.584, 21.03], [8.406, 1.399, 16.439], [5.504, 1.35, 23.204], [0.19, 1.045, 20.961], [4.179, 8.288, 24.562], [1.869, 3.061, 23.434], [10.454, 8.324, 20.891], [2.692, 8.316, 23.147], [1.581, 10.012, 23.517], [9.287, 6.574, 18.011], [4.231, 1.102, 24.814], [7.688, 10.172, 19.748], [3.512, 4.522, 18.326], [9.601, 8.081, 24.718], [0.349, 6.492, 25.022], [5.358, 8.367, 22.836], [2.77, 4.854, 23.207], [7.909, 8.438, 16.6], [5.757, 1.792, 25.822], [5.906, 8.016, 17.019], [6.592, 10.314, 21.484], [8.627, 3.012, 25.522], [6.905, 6.38, 23.624], [5.251, 4.995, 21.03], [8.015, 0.922, 24.092], [9.301, 10.006, 21.099], [4.299, 4.989, 24.716], [1.446, 1.158, 17.094], [10.32, 1.023, 16.136], [1.283, 9.938, 21.482], [6.437, 1.423, 19.414], [3.455, 3.066, 24.885], [5.984, 9.035, 19.275], [6.169, 4.492, 14.812], [0.328, 8.395, 16.576], [5.528, 6.818, 24.998], [2.709, 1.198, 23.293], [1.662, 6.516, 23.453], [7.869, 6.239, 19.624], [8.928, 4.396, 20.032], [5.987, 4.345, 25.502], [4.015, 3.189, 20.878], [0.209, 5.023, 20.965], [3.021, 8.557, 19.542], [4.745, 8.608, 20.791], [6.816, 2.859, 24.582], [0.488, 8.734, 18.988], [1.158, 1.354, 19.169], [7.442, 0.565, 14.941], [2.505, 5.793, 13.794], [8.123, 2.763, 17.954], [3.8, 1.648, 18.52], [4.001, 10.447, 21.064], [4.626, 1.184, 16.944], [1.349, 6.632, 21.379], [7.633, 3.019, 19.694], [9.394, 8.308, 17.616], [1.639, 3.114, 17.295], [6.22, 5.87, 13.865], [9.414, 3.505, 12.146], [4.264, 5.498, 13.655], [7.157, 4.929, 12.412], [3.797, 7.702, 17.151], [9.763, 4.669, 14.971], [1.566, 6.577, 17.978], [4.272, 6.612, 20.74], [2.049, 4.918, 17.388], [3.234, 1.479, 15.864], [8.039, 10.452, 12.48], [2.65, 5.223, 15.727], [2.303, 8.317, 17.971], [8.661, 10.447, 17.953], [6.033, 7.142, 15.144], [8.524, 5.855, 14.581], [6.499, 4.534, 19.417], [6.515, 6.691, 18.218], [0.805, 4.772, 13.938], [1.193, 4.493, 19.301]]}, "structure_after_r2SCAN": {"cell_angstrom": [10.5, 10.5, 31.0], "elements": "Si Si O O Si O Si O Si Si O O O O O O Si O O Si O O Si O O O O O Si O O O O Si O O Si Si O O Si O Si Si O O Si Si O O O O O O Si O O O O O O O Si O O Si O Si Si O O Si O O O O O O Hf O Hf O O O Hf O O O O O O O Hf O O Hf O O O Hf O Hf Hf Hf Hf O Hf O Hf Hf O Hf O O O O O Hf O O Hf Hf O O Hf Hf O O O O O O O O O Hf Hf O O O Hf O Hf Hf O O O W O O O Mo O W W O Mo O O O O W O O W O O O W O O O O O O O", "tags": "01010000111000011101111001001111111001100001110001010110001110011110111022211112211121111122122211112122122121122121211221212111121112221121111211111111111111111111111111111111", "positions_angstrom": [[4.026, 0.804, 6.147], [7.807, 3.49, 12.007], [7.85, 9.579, 5.301], [8.212, 6.186, 9.831], [6.425, 9.243, 6.059], [7.815, 1.216, 8.515], [9.622, 6.257, 5.976], [5.628, 2.714, 8.794], [5.106, 7.845, 10.972], [2.686, 2.591, 10.702], [8.961, 3.19, 15.179], [0.784, 2.546, 5.456], [5.471, 4.987, 5.508], [0.204, 5.222, 5.276], [9.85, 6.064, 7.595], [6.164, 7.719, 9.735], [6.794, 1.94, 9.571], [1.758, 9.797, 9.353], [6.724, 6.075, 7.568], [6.733, 6.311, 9.174], [10.304, 4.242, 9.575], [3.676, 3.78, 10.234], [0.05, 4.209, 11.182], [9.876, 7.841, 5.629], [8.093, 5.905, 5.467], [4.566, 9.378, 11.185], [2.8, 4.302, 5.396], [1.184, 4.244, 7.469], [9.316, 6.931, 10.738], [6.002, 0.912, 10.535], [1.622, 6.113, 9.293], [2.131, 1.909, 9.356], [7.22, 2.398, 13.016], [4.776, 4.051, 9.075], [5.774, 5.133, 9.71], [3.598, 0.368, 7.681], [8.024, 10.09, 8.425], [2.349, 6.706, 10.625], [5.714, 7.212, 12.325], [4.524, 2.376, 5.991], [1.084, 0.961, 5.76], [5.212, 10.276, 5.675], [9.383, 9.387, 5.871], [8.794, 9.547, 11.417], [10.208, 7.908, 9.744], [3.535, 1.425, 11.501], [1.238, 4.073, 5.857], [2.177, 0.593, 8.469], [4.113, 4.438, 7.648], [5.496, 0.467, 13.061], [6.049, 7.687, 5.66], [3.871, 7.009, 10.317], [2.629, 0.649, 5.279], [8.13, 9.633, 9.947], [7.048, 0.837, 13.392], [6.734, 9.429, 7.661], [9.28, 9.691, 7.476], [1.032, 0.646, 7.347], [7.59, 3.008, 10.481], [1.402, 3.288, 11.447], [2.325, 5.678, 11.892], [10.432, 10.447, 5.178], [4.257, 4.004, 6.091], [8.52, 8.383, 19.407], [10.265, 5.827, 11.485], [0.774, 9.013, 10.349], [10.36, 10.01, 11.252], [0.467, 5.274, 8.489], [4.849, 0.423, 11.564], [8.73, 7.97, 11.847], [1.716, 8.061, 11.239], [6.55, 6.152, 5.974], [5.441, 9.888, 24.917], [7.906, 8.469, 23.574], [2.891, 10.012, 25.03], [5.957, 2.268, 16.473], [2.414, 10.042, 17.155], [0.141, 1.338, 22.987], [2.452, 3.011, 19.482], [10.414, 10.04, 25.073], [9.742, 1.466, 24.72], [0.092, 5.11, 16.412], [0.122, 8.301, 23.017], [2.372, 7.431, 14.033], [9.509, 4.803, 24.587], [8.873, 1.87, 20.296], [6.826, 6.395, 21.331], [0.2, 4.819, 22.924], [5.341, 5.05, 22.952], [6.663, 3.066, 21.286], [3.002, 6.67, 24.958], [7.93, 4.617, 23.403], [5.191, 1.521, 21.014], [0.506, 3.128, 24.867], [8.375, 6.495, 25.048], [6.662, 10.074, 23.347], [5.29, 10.123, 16.762], [1.246, 2.978, 21.252], [9.407, 6.653, 20.92], [8.45, 1.464, 16.369], [5.47, 1.413, 23.111], [0.175, 1.105, 20.866], [4.145, 8.352, 24.468], [1.835, 3.124, 23.341], [10.454, 8.386, 20.789], [2.658, 8.379, 23.054], [1.547, 10.075, 23.424], [9.295, 6.646, 17.934], [4.197, 1.166, 24.721], [7.694, 10.243, 19.663], [3.554, 4.615, 18.266], [9.568, 8.144, 24.625], [0.315, 6.555, 24.929], [5.325, 8.439, 22.745], [2.736, 4.917, 23.113], [7.942, 8.508, 16.497], [5.723, 1.856, 25.729], [5.936, 8.096, 16.904], [6.585, 10.385, 21.386], [8.593, 3.075, 25.429], [6.871, 6.444, 23.53], [5.217, 5.067, 20.925], [7.981, 0.985, 23.999], [9.294, 10.065, 21.011], [4.265, 5.053, 24.622], [1.475, 1.261, 16.984], [10.358, 1.106, 16.027], [1.264, 10.002, 21.397], [6.419, 1.487, 19.309], [3.422, 3.13, 24.791], [5.995, 9.084, 19.187], [6.226, 4.558, 14.796], [0.365, 8.454, 16.503], [5.494, 6.882, 24.904], [2.675, 1.261, 23.199], [1.629, 6.579, 23.36], [7.851, 6.311, 19.516], [8.912, 4.458, 19.934], [5.954, 4.408, 25.409], [4.003, 3.253, 20.799], [0.18, 5.096, 20.876], [3.046, 8.617, 19.424], [4.748, 8.67, 20.691], [6.783, 2.922, 24.489], [0.496, 8.812, 18.898], [1.156, 1.416, 19.084], [7.458, 0.599, 14.92], [2.567, 5.788, 13.724], [8.128, 2.821, 17.874], [3.805, 1.737, 18.449], [3.994, 10.504, 20.972], [4.634, 1.267, 16.876], [1.324, 6.7, 21.283], [7.612, 3.08, 19.606], [9.415, 8.387, 17.536], [1.633, 3.209, 17.284], [6.262, 5.904, 13.799], [9.437, 3.533, 12.163], [4.325, 5.462, 13.584], [7.175, 4.941, 12.364], [3.795, 7.777, 17.001], [9.799, 4.73, 14.893], [1.566, 6.648, 17.934], [4.247, 6.675, 20.64], [2.094, 5.01, 17.34], [3.246, 1.578, 15.785], [8.048, 10.459, 12.473], [2.69, 5.265, 15.668], [2.327, 8.385, 17.855], [8.7, 10.507, 17.876], [6.079, 7.205, 15.052], [8.595, 5.94, 14.476], [6.48, 4.594, 19.322], [6.513, 6.758, 18.093], [0.854, 4.796, 13.872], [1.214, 4.587, 19.245]]}, "run_times": ["melt and quench of 2 cells with the learned potential PET-MAD, 64 runs (176 atoms): 2,081 to 5,469 s each on 4 vCPUs (AMD EPYC, Intel Xeon).", "r²SCAN relaxation, 127 runs (176 atoms): 154 to 815 s each on 16 vCPUs (AMD EPYC, Intel Xeon).", "HSE06 single point, 4 runs (176 atoms): 682 to 804 s each on 16 vCPUs (AMD EPYC, Intel Xeon)."]}